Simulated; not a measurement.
{"material": "amorphous SiO₂/largely crystalline HfO₂ with an oxide layer of 50% Pb and 50% Sr", "family": "dipole layers between amorphous silica and largely crystalline hafnia", "design": {"dopant": "Sr", "codopant": "Pb", "share": 50}, "added_cations_1e14_per_cm2": {"Pb": 3.63, "Sr": 3.63}, "method": "Learned potentials made this structure. NEP89 quenched the two films, and PET-MAD relaxed them, and then, with every mass set to 25 u, melted the middle of the stack at 5000 K, held it at 3200 K for 4.5 ps, cooled it to 1400 K in 9 ps and then to 100 K, and relaxed it. r²SCAN at 500 eV (PAW, Γ point, dipole correction) then relaxed it for up to 12 steps, towards 0.12 eV/Å. Atoms tagged 0 stayed where the potentials put them, and those tagged 2 moved as one body. The undoped stacks' and crystalline oxides' values were calculated beforehand in the DFT code, with the same PAW files. A threshold shift is the vacuum step of a blank, which is the same stack with a layer of HfO₂, less this stack's.", "check_against_measurements": "This method missed its check: for six elements, differences between mean shifts were 0.32 V off, where 0.25 was allowed and predicting no change gives 0.44. That supports a large change's direction, and not its size. The other quantities are unchecked. No measured shift was compared for Pb. Measured with Sr alone, in other stacks: the most negative of five caps of unknown dose (Kirsch et al., Applied Physics Letters, 2008), whose shifts were 0.25 to 0.6 V in size (Sivasubramani et al., VLSI Symposium 2007).", "limits": "There is no silicon channel, gate metal or fixed charge, and the layer was put at the interface by hand. The potentials have no explicit long-range electrostatics. PET-MAD's energies favour large dipoles more than r²SCAN's do, so it probably exaggerates differences between layers. The slab's free faces can set its gap. The melt's height is fixed by an assumed volume for each oxide, which the added thickness mostly repeats.", "note": "This is one small glass. Its step scatters from glass to glass by 0.6 to 1.2 V, depending on the layer, so only the mean of many is a prediction. A state's shares are as the DFT code divides it among the atoms, and another division would give other shares.", "zero_of_the_shifts": "The blank only adds HfO₂ to HfO₂, which should shift nothing, yet its vacuum step lies 0.26 ± 0.05 V from that of the stack with no layer, for an unknown cause. So the zero of these shifts is unsure by about that much, and those from the blank were mostly more negative than the measured ones.", "threshold_shift_of_all_cells_V": {"mean": -1.064, "standard_error": 0.081, "cells": 126, "mean_from_the_stack_with_no_layer": -0.791}, "r2SCAN": {"vacuum_step_hafnia_less_silica_eV": -0.086, "slab_gap_eV": 3.786, "highest_filled_state_shares": {"O": 0.7, "Si": 0.01, "Hf": 0.02, "Sr": 0.0, "Pb": 0.26}, "lowest_empty_state_shares": {"O": 0.42, "Si": 0.01, "Hf": 0.1, "Sr": 0.02, "Pb": 0.45}, "threshold_shift_V": -1.309, "largest_force_left_eV_per_angstrom": 0.383, "dopants": {"Pb": {"effective_coordination_number": 3.25, "oxygen_bond_angstrom": 2.299, "share_of_its_oxygens_on_Si": 0.31, "share_of_its_oxygens_on_Hf": 0.62}, "Sr": {"effective_coordination_number": 5.31, "oxygen_bond_angstrom": 2.545, "share_of_its_oxygens_on_Si": 0.4, "share_of_its_oxygens_on_Hf": 0.55}}, "Si_O_Si_bridges": 45, "oxygens_on_one_Si": 6, "O_O_bonds": 0}, "structure_from_the_learned_potentials": {"cell_angstrom": [10.5, 10.5, 29.0], "elements": "O O Si O Si O O O O O Si Si O O O O O O O Si O O Si O O O O O Si O O O O Si O Si O Si O O Si O O O Si O O O Si O Si Si Si Si Si O O O O O O O O O Si Si Si Si O Si O Si O O O Hf O O O O O O O Hf Hf O O O O O Hf Hf O O O O O O Hf Hf O O Hf O Hf O O Hf Hf O Hf Hf O O Hf O Hf O O Hf O O O O O O Hf O Hf O O Hf O O O Hf O Hf Hf O O Hf Hf O O Sr Pb Pb O Sr O O O Sr Pb O Sr Pb O O", "tags": "1110110010000111110001001100101010111010100110110100000000110000011111112122121211122221112122111121111112211221122212222121222211221112112221121111111111111111", "positions_angstrom": [[1.567, 1.57, 10.38], [10.235, 4.64, 9.388], [1.191, 0.682, 9.104], [2.556, 7.418, 8.575], [2.191, 1.911, 11.852], [1.302, 1.928, 13.179], [2.048, 0.667, 7.748], [3.734, 3.728, 5.814], [1.337, 9.627, 9.706], [0.396, 8.59, 7.53], [4.088, 7.032, 8.224], [5.14, 9.681, 6.695], [4.251, 5.845, 7.137], [3.43, 9.928, 14.307], [3.361, 0.77, 12.042], [7.651, 3.643, 12.229], [0.275, 7.26, 9.872], [0.935, 5.426, 11.601], [7.866, 5.01, 7.425], [4.957, 4.532, 6.499], [5.914, 10.472, 7.897], [8.276, 10.459, 9.095], [1.022, 4.642, 8.388], [4.654, 8.32, 7.435], [10.101, 9.706, 13.837], [6.391, 9.256, 10.23], [7.579, 8.41, 7.726], [7.849, 2.363, 8.165], [7.977, 2.076, 11.885], [9.134, 9.117, 5.653], [8.554, 1.433, 13.283], [1.551, 3.405, 7.476], [7.136, 4.303, 9.777], [1.189, 8.236, 8.878], [7.928, 9.535, 12.401], [10.273, 5.832, 10.521], [4.719, 8.036, 11.933], [7.139, 3.821, 8.245], [3.5, 5.884, 11.551], [9.204, 5.132, 5.282], [2.386, 4.846, 11.059], [6.347, 9.361, 5.62], [3.873, 10.435, 6.022], [2.267, 4.887, 9.42], [6.559, 10.057, 11.673], [7.524, 7.031, 5.539], [6.216, 5.827, 11.703], [10.301, 1.274, 8.543], [2.306, 0.413, 6.164], [4.481, 1.92, 14.25], [7.704, 5.474, 5.877], [7.001, 9.549, 8.72], [0.225, 5.644, 5.67], [2.143, 3.384, 5.934], [7.676, 8.526, 6.1], [5.615, 3.677, 7.715], [6.231, 4.824, 5.47], [2.024, 1.841, 5.431], [4.944, 6.697, 9.543], [9.01, 2.067, 10.625], [0.423, 7.21, 5.214], [0.58, 5.734, 7.264], [1.295, 9.807, 5.498], [1.266, 4.502, 5.105], [0.193, 8.676, 5.938], [4.907, 6.672, 11.189], [7.448, 4.917, 11.219], [8.815, 1.462, 9.123], [8.815, 5.845, 11.227], [8.601, 10.308, 13.725], [5.551, 10.222, 12.948], [4.239, 0.564, 13.441], [9.172, 6.851, 22.06], [3.926, 0.281, 20.232], [7.422, 9.604, 23.834], [5.675, 8.315, 23.454], [0.242, 3.002, 19.609], [2.177, 4.331, 21.87], [9.157, 5.307, 18.222], [3.926, 1.921, 23.893], [9.481, 0.2, 18.152], [5.311, 2.781, 17.869], [5.647, 5.36, 18.139], [9.179, 3.072, 23.458], [0.424, 0.487, 22.36], [5.68, 4.323, 21.873], [0.428, 1.921, 23.887], [7.792, 9.92, 15.067], [0.427, 8.274, 20.031], [7.485, 2.946, 19.521], [9.173, 8.316, 23.452], [2.14, 9.35, 19.723], [3.92, 9.605, 23.828], [7.424, 7.163, 23.881], [3.957, 2.951, 20.056], [2.253, 4.866, 14.923], [3.906, 5.47, 20.156], [3.887, 8.268, 19.968], [7.424, 5.732, 22.354], [9.301, 9.554, 19.741], [5.284, 0.041, 17.988], [0.498, 0.301, 20.226], [5.561, 9.503, 19.701], [0.472, 5.471, 20.207], [2.117, 6.473, 15.948], [3.921, 7.165, 23.88], [3.924, 4.36, 23.826], [2.191, 4.133, 19.664], [0.56, 1.501, 18.296], [0.42, 9.606, 23.825], [3.923, 5.734, 22.354], [7.434, 6.53, 18.092], [7.403, 10.326, 20.121], [7.428, 1.919, 23.895], [3.925, 0.487, 22.366], [0.426, 4.362, 23.821], [3.957, 6.808, 18.546], [5.678, 9.574, 21.875], [2.175, 6.854, 22.056], [5.679, 3.069, 23.46], [2.177, 1.601, 22.072], [8.883, 7.884, 18.647], [5.674, 6.847, 22.064], [0.211, 6.735, 16.595], [2.172, 9.577, 21.87], [9.177, 4.326, 21.871], [2.177, 3.073, 23.456], [5.677, 1.598, 22.079], [3.891, 1.533, 18.58], [1.628, 7.826, 14.568], [9.175, 1.602, 22.074], [7.426, 0.484, 22.367], [5.946, 7.902, 18.544], [2.208, 5.482, 18.134], [7.317, 6.876, 16.189], [2.173, 8.317, 23.449], [3.988, 7.036, 16.506], [5.716, 4.011, 19.667], [0.423, 5.736, 22.348], [7.429, 4.36, 23.829], [9.168, 9.577, 21.874], [9.048, 4.132, 19.81], [0.301, 6.784, 18.611], [0.425, 7.166, 23.876], [6.755, 1.168, 11.322], [7.435, 1.342, 17.462], [5.59, 4.136, 15.963], [9.435, 3.521, 15.119], [7.368, 5.489, 20.202], [2.476, 8.496, 12.392], [2.304, 2.742, 18.133], [2.094, 7.926, 18.203], [2.207, 0.222, 18.18], [5.615, 8.753, 15.744], [2.373, 2.698, 15.113], [7.556, 3.281, 16.063], [9.242, 7.594, 14.947], [1.366, 9.928, 15.343], [2.801, 3.408, 11.611], [10.347, 2.216, 16.589]]}, "structure_after_r2SCAN": {"cell_angstrom": [10.5, 10.5, 29.0], "elements": "O O Si O Si O O O O O Si Si O O O O O O O Si O O Si O O O O O Si O O O O Si O Si O Si O O Si O O O Si O O O Si O Si Si Si Si Si O O O O O O O O O Si Si Si Si O Si O Si O O O Hf O O O O O O O Hf Hf O O O O O Hf Hf O O O O O O Hf Hf O O Hf O Hf O O Hf Hf O Hf Hf O O Hf O Hf O O Hf O O O O O O Hf O Hf O O Hf O O O Hf O Hf Hf O O Hf Hf O O Sr Pb Pb O Sr O O O Sr Pb O Sr Pb O O", "tags": "1110110010000111110001001100101010111010100110110100000000110000011111112122121211122221112122111121111112211221122212222121222211221112112221121111111111111111", "positions_angstrom": [[1.603, 1.726, 10.131], [10.214, 4.633, 9.362], [1.144, 0.686, 9.041], [2.556, 7.418, 8.575], [2.092, 2.006, 11.648], [0.951, 2.056, 12.726], [2.048, 0.667, 7.748], [3.734, 3.728, 5.814], [1.315, 9.646, 9.695], [0.396, 8.59, 7.53], [4.088, 7.032, 8.224], [5.14, 9.681, 6.695], [4.251, 5.845, 7.137], [3.295, 9.857, 14.134], [3.176, 0.808, 11.948], [7.697, 3.592, 12.177], [0.274, 7.256, 9.868], [0.903, 5.381, 11.579], [7.866, 5.01, 7.425], [4.957, 4.532, 6.499], [5.914, 10.472, 7.897], [8.271, 10.434, 9.125], [1.022, 4.642, 8.388], [4.654, 8.32, 7.435], [9.874, 9.517, 13.814], [6.3, 9.252, 10.175], [7.579, 8.41, 7.726], [7.849, 2.363, 8.165], [8.035, 2.025, 11.821], [9.134, 9.117, 5.653], [8.567, 1.317, 13.159], [1.551, 3.405, 7.476], [7.142, 4.321, 9.758], [1.189, 8.236, 8.878], [7.745, 9.422, 12.38], [10.266, 5.815, 10.498], [4.88, 7.974, 12.075], [7.139, 3.821, 8.245], [3.458, 5.977, 11.523], [9.204, 5.132, 5.282], [2.386, 4.883, 11.054], [6.347, 9.361, 5.62], [3.873, 10.435, 6.022], [2.253, 4.933, 9.409], [6.471, 10.078, 11.603], [7.524, 7.031, 5.539], [6.195, 5.73, 11.703], [10.252, 1.2, 8.423], [2.306, 0.413, 6.164], [4.153, 1.914, 14.217], [7.704, 5.474, 5.877], [7.001, 9.549, 8.72], [0.225, 5.644, 5.67], [2.143, 3.384, 5.934], [7.676, 8.526, 6.1], [5.615, 3.677, 7.715], [6.231, 4.824, 5.47], [2.024, 1.841, 5.431], [4.934, 6.741, 9.567], [9.073, 2.066, 10.561], [0.423, 7.21, 5.214], [0.58, 5.734, 7.264], [1.295, 9.807, 5.498], [1.266, 4.502, 5.105], [0.193, 8.676, 5.938], [4.934, 6.656, 11.222], [7.458, 4.871, 11.213], [8.81, 1.439, 9.092], [8.808, 5.855, 11.233], [8.445, 10.245, 13.685], [5.391, 10.368, 12.788], [4.036, 0.58, 13.357], [9.02, 6.696, 21.377], [3.769, 0.129, 19.566], [7.27, 9.449, 23.15], [5.522, 8.16, 22.771], [0.124, 2.857, 19.162], [2.024, 4.176, 21.187], [8.996, 5.087, 17.436], [3.774, 1.766, 23.209], [9.439, -0.054, 17.461], [5.11, 2.699, 17.248], [5.501, 5.264, 17.504], [9.026, 2.917, 22.775], [0.271, 0.332, 21.676], [5.528, 4.168, 21.19], [0.276, 1.766, 23.204], [7.475, 10.073, 14.943], [0.314, 8.126, 19.353], [7.331, 2.797, 18.875], [9.02, 8.161, 22.769], [2.017, 9.212, 19.054], [3.767, 9.45, 23.145], [7.271, 7.008, 23.197], [3.792, 2.809, 19.427], [2.07, 4.488, 14.464], [3.745, 5.332, 19.472], [3.751, 8.119, 19.26], [7.272, 5.577, 21.671], [9.144, 9.364, 19.061], [5.1, -0.057, 17.352], [0.327, 0.147, 19.576], [5.417, 9.376, 19.001], [0.293, 5.347, 19.507], [1.999, 6.178, 15.325], [3.769, 7.01, 23.197], [3.772, 4.206, 23.143], [2.035, 4.015, 19.032], [0.364, 1.39, 17.819], [0.267, 9.452, 23.141], [3.77, 5.579, 21.671], [7.28, 6.398, 17.379], [7.266, 10.159, 19.415], [7.276, 1.764, 23.212], [3.772, 0.332, 21.683], [0.273, 4.207, 23.138], [3.863, 6.657, 17.863], [5.526, 9.419, 21.192], [2.022, 6.699, 21.373], [5.526, 2.914, 22.777], [2.025, 1.446, 21.389], [8.74, 7.663, 18.043], [5.521, 6.693, 21.38], [0.083, 6.658, 15.914], [2.019, 9.422, 21.187], [9.024, 4.171, 21.187], [2.025, 2.918, 22.773], [5.525, 1.443, 21.396], [3.728, 1.416, 17.937], [1.55, 7.538, 13.923], [9.022, 1.447, 21.391], [7.273, 0.329, 21.684], [5.814, 7.797, 17.799], [2.039, 5.379, 17.47], [7.306, 6.706, 15.47], [2.021, 8.162, 22.766], [3.843, 6.814, 15.82], [5.561, 3.866, 18.991], [0.271, 5.581, 21.665], [7.276, 4.205, 23.145], [9.016, 9.422, 21.19], [8.888, 3.972, 19.128], [0.169, 6.666, 17.938], [0.272, 7.011, 23.193], [6.805, 1.155, 11.199], [7.32, 1.183, 16.78], [5.24, 3.963, 15.258], [9.115, 3.984, 15.193], [7.265, 5.341, 19.504], [2.546, 8.614, 12.129], [2.096, 2.633, 17.525], [1.942, 7.849, 17.469], [2.044, 0.126, 17.557], [5.494, 8.541, 15.018], [1.76, 2.393, 14.8], [7.2, 3.156, 15.439], [9.223, 7.199, 14.028], [1.199, 9.389, 15.311], [2.875, 3.442, 11.525], [9.847, 2.361, 16.412]]}, "run_times": ["melt and quench of 2 cells with the learned potential PET-MAD, 64 runs (160 atoms): 3,573 to 6,079 s each on 4 vCPUs (AMD EPYC, Intel Xeon).", "r²SCAN relaxation, 128 runs (160 atoms): 104 to 586 s each on 16 vCPUs (AMD EPYC, Intel Xeon).", "HSE06 single point, 4 runs (160 atoms): 405 to 635 s each on 16 vCPUs (AMD EPYC)."]}